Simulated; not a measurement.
{"material": "amorphous SiO₂/largely crystalline HfO₂ with an oxide layer of 75% Nd and 25% Mo", "family": "dipole layers between amorphous silica and largely crystalline hafnia", "design": {"dopant": "Nd", "codopant": "Mo", "share": 25}, "added_cations_1e14_per_cm2": {"Mo": 1.81, "Nd": 5.44}, "method": "Learned potentials made this structure. NEP89 quenched the two films, and PET-MAD relaxed them, and then, with every mass set to 25 u, melted the middle of the stack at 5000 K, held it at 3200 K for 4.5 ps, cooled it to 1400 K in 9 ps and then to 100 K, and relaxed it. r²SCAN in our DFT code at 500 eV (PAW, Γ point, dipole correction) then relaxed it for up to 12 steps, towards 0.12 eV/Å. Atoms tagged 0 stayed where the potentials put them, and those tagged 2 moved as one body. The undoped stacks' and crystalline oxides' values were calculated beforehand in our DFT code, with the same PAW files. A threshold shift is the vacuum step of a blank, which is the same stack with a layer of HfO₂, less this stack's. The learned potential is poor for open 4f shells, so it melted La in place of Nd, and only the DFT relaxation tells the two apart. There Nd is trivalent, with its 4f electrons held in the core, so their levels are left out of the gap.", "check_against_measurements": "This method missed its check: for six elements, differences between mean shifts were 0.32 V off, where 0.25 was allowed and predicting no change gives 0.44. That supports a large change's direction, and not its size. The other quantities are unchecked. No measured shift was compared for Mo. No measured shift was compared for Nd.", "limits": "There is no silicon channel, gate metal or fixed charge, and the layer was put at the interface by hand. The potentials have no explicit long-range electrostatics. PET-MAD's energies favour large dipoles more than r²SCAN's do, so it probably exaggerates differences between layers. The slab's free faces can set its gap. The melt's height is fixed by an assumed volume for each oxide, which the added thickness mostly repeats.", "note": "This is one small glass. Its step scatters from glass to glass by 0.6 to 1.2 V, depending on the layer, so only the mean of many is a prediction. A state's shares are as our DFT code divides it among the atoms, and another division would give other shares.", "caution": "Some of these results are doubtful; see the notes after them.", "zero_of_the_shifts": "The blank only adds HfO₂ to HfO₂, which should shift nothing, yet its vacuum step lies 0.26 ± 0.05 V from that of the stack with no layer, for an unknown cause. So the zero of these shifts is unsure by about that much, and those from the blank were mostly more negative than the measured ones.", "threshold_shift_of_all_cells_V": {"mean": -0.444, "standard_error": 0.076, "cells": 126, "mean_from_the_stack_with_no_layer": -0.181}, "r2SCAN": {"vacuum_step_hafnia_less_silica_eV": -0.77, "slab_gap_eV": 2.974, "highest_filled_state_shares": {"O": 0.95, "Si": 0.01, "Hf": 0.03, "Nd": 0.01, "Mo": 0.0}, "lowest_empty_state_shares": {"O": 0.39, "Si": 0.0, "Hf": 0.01, "Nd": 0.03, "Mo": 0.58}, "threshold_shift_V": -0.723, "largest_force_left_eV_per_angstrom": 0.099, "dopants": {"Mo": {"effective_coordination_number": 3.97, "oxygen_bond_angstrom": 1.781, "share_of_its_oxygens_on_Si": 0.0, "share_of_its_oxygens_on_Hf": 0.12}, "Nd": {"effective_coordination_number": 5.08, "oxygen_bond_angstrom": 2.375, "share_of_its_oxygens_on_Si": 0.32, "share_of_its_oxygens_on_Hf": 0.4}}, "Si_O_Si_bridges": 45, "oxygens_on_one_Si": 6, "O_O_bonds": 0}, "HSE06_on_that_structure": {"vacuum_step_hafnia_less_silica_eV": -0.822, "slab_gap_eV": 4.062}, "structure_from_the_learned_potentials": {"cell_angstrom": [10.5, 10.5, 30.0], "elements": "O Si Si O O Si Si O O Si O O Si O O O O O Si O O O O O O O O O Si O O Si O O O Si Si O O O Si O O O Si O O Si O O Si Si Si O Si O O O O Si O O Si Si Si O Si Si O O O O Hf Hf O Hf Hf O O O Hf Hf O O O O O O O O O O Hf O O O Hf Hf Hf O O O O O O Hf O Hf O O O O O O O O O Hf Hf Hf O O O Hf O O O Hf O O Hf Hf Hf O O Hf O O Hf O O Hf O Hf O O O O Nd O Nd O Nd O O O O Mo O Nd O Nd O O Nd Mo O", "tags": "10001011111010010011000010101010111011110000100001011100011010100010011012111211221212221212222112122111222112121122222121111112121121222211112211111111111111111111111", "positions_angstrom": [[9.937, 10.335, 10.305], [2.773, 7.508, 6.218], [5.548, 6.995, 7.022], [3.584, 1.217, 7.963], [2.305, 1.807, 10.215], [3.217, 6.475, 8.729], [0.084, 5.018, 10.692], [3.196, 2.866, 12.502], [3.833, 10.242, 10.293], [3.718, 9.628, 11.805], [8.465, 2.47, 9.286], [2.497, 7.604, 7.818], [1.908, 2.725, 11.482], [8.548, 8.969, 6.06], [0.393, 4.509, 6.797], [10.433, 3.154, 14.827], [6.854, 7.806, 7.534], [10.115, 5.268, 9.16], [3.678, 1.215, 9.573], [6.804, 7.255, 13.055], [9.142, 8.653, 8.631], [6.147, 5.694, 6.261], [2.276, 0.732, 5.831], [8.913, 0.657, 7.598], [1.415, 4.129, 10.873], [10.33, 0.14, 5.453], [0.713, 2.089, 12.368], [8.212, 4.478, 7.504], [0.452, 1.861, 13.972], [4.796, 1.503, 5.681], [9.336, 4.166, 11.33], [2.027, 4.667, 6.751], [2.962, 6.754, 10.303], [10.058, 0.586, 14.291], [4.932, 2.157, 9.967], [0.05, 9.358, 9.051], [5.475, 3.678, 9.759], [3.357, 0.26, 12.883], [7.889, 9.557, 12.137], [4.709, 1.708, 14.573], [6.69, 4.342, 6.962], [7.545, 0.778, 5.337], [4.416, 7.71, 6.066], [2.776, 3.269, 6.341], [8.491, 0.109, 11.07], [5.593, 3.934, 8.104], [2.401, 5.958, 5.783], [9.656, 5.201, 7.613], [9.346, 6.672, 7.002], [8.43, 1.649, 11.717], [8.824, 0.057, 6.066], [3.426, 1.706, 13.649], [1.689, 7.526, 10.976], [1.022, 8.4, 9.846], [1.202, 10.078, 6.158], [2.55, 5.073, 8.239], [4.798, 6.534, 8.383], [0.544, 6.435, 11.425], [4.58, 4.77, 10.474], [6.364, 1.635, 6.094], [6.84, 3.743, 10.729], [6.475, 1.238, 7.676], [8.293, 3.016, 10.813], [3.366, 1.736, 6.448], [7.773, 1.135, 8.66], [0.888, 9.844, 7.749], [6.656, 8.861, 13.021], [8.456, 7.984, 7.326], [6.737, 3.186, 5.849], [6.568, 9.647, 14.432], [7.391, 0.138, 9.853], [1.851, 8.677, 5.565], [4.579, 3.04, 20.582], [4.582, 2.149, 24.237], [9.388, 6.785, 17.358], [8.114, 3.219, 20.483], [1.058, 8.319, 20.531], [2.831, 1.0, 24.661], [4.579, 1.642, 19.076], [8.084, 9.718, 19.086], [2.829, 10.066, 23.134], [6.334, 10.065, 23.132], [2.724, 8.121, 15.942], [4.582, 3.402, 22.655], [10.063, 4.181, 17.307], [6.334, 8.692, 24.602], [9.832, 8.691, 24.613], [8.093, 8.654, 22.65], [2.841, 9.735, 20.936], [2.83, 6.253, 24.662], [6.402, 2.046, 20.737], [4.582, 0.677, 22.846], [9.829, 4.811, 23.138], [8.081, 5.93, 22.842], [6.333, 1.0, 24.66], [6.355, 0.436, 17.148], [8.124, 8.469, 20.595], [4.581, 7.399, 24.234], [2.882, 5.77, 19.439], [1.074, 8.653, 22.65], [8.084, 3.404, 22.653], [1.025, 1.741, 18.94], [6.258, 9.765, 20.957], [9.797, 2.022, 20.765], [1.081, 0.68, 22.845], [2.828, 4.812, 23.14], [4.58, 5.927, 22.847], [1.064, 3.1, 20.578], [6.264, 4.561, 20.956], [6.333, 3.441, 24.608], [8.096, 1.813, 18.913], [8.084, 0.68, 22.842], [1.028, 9.636, 19.015], [9.714, 7.267, 20.279], [1.081, 3.402, 22.658], [2.828, 8.692, 24.602], [6.332, 6.252, 24.661], [8.084, 2.147, 24.236], [6.332, 4.813, 23.137], [6.139, 5.594, 19.161], [4.583, 8.652, 22.65], [3.053, 6.294, 13.656], [1.374, 4.378, 18.986], [6.366, 0.574, 19.209], [4.502, 6.918, 18.931], [9.873, 9.78, 20.996], [9.938, 4.553, 20.876], [8.083, 7.399, 24.233], [6.212, 5.212, 16.993], [9.827, 3.439, 24.612], [9.748, 0.57, 19.234], [2.845, 0.522, 19.255], [1.078, 7.4, 24.235], [2.833, 4.536, 21.066], [9.828, 6.248, 24.663], [9.832, 10.061, 23.136], [9.832, 0.996, 24.663], [1.079, 5.928, 22.846], [4.595, 8.399, 20.436], [4.285, 3.163, 16.655], [4.524, 9.658, 18.886], [10.036, 5.578, 18.89], [2.832, 3.442, 24.613], [1.081, 2.146, 24.24], [2.49, 8.524, 11.989], [9.754, 0.136, 17.179], [6.541, 7.26, 20.285], [2.039, 1.733, 14.57], [8.107, 0.781, 15.589], [5.247, 4.718, 14.349], [5.002, 6.024, 12.291], [5.132, 8.907, 12.201], [1.597, 2.862, 16.886], [8.049, 4.797, 19.092], [2.702, 0.653, 17.21], [2.788, 1.982, 20.775], [4.477, 4.401, 19.083], [5.629, 3.908, 15.868], [0.525, 6.654, 15.055], [0.333, 8.608, 17.014], [7.237, 3.073, 15.634], [4.504, 10.282, 16.144], [2.601, 5.257, 16.361], [1.257, 6.951, 18.806], [9.044, 5.026, 15.685], [2.285, 6.551, 15.217], [2.824, 7.238, 20.831]]}, "structure_after_r2SCAN": {"cell_angstrom": [10.5, 10.5, 30.0], "elements": "O Si Si O O Si Si O O Si O O Si O O O O O Si O O O O O O O O O Si O O Si O O O Si Si O O O Si O O O Si O O Si O O Si Si Si O Si O O O O Si O O Si Si Si O Si Si O O O O Hf Hf O Hf Hf O O O Hf Hf O O O O O O O O O O Hf O O O Hf Hf Hf O O O O O O Hf O Hf O O O O O O O O O Hf Hf Hf O O O Hf O O O Hf O O Hf Hf Hf O O Hf O O Hf O O Hf O Hf O O O O Nd O Nd O Nd O O O O Mo O Nd O Nd O O Nd Mo O", "tags": "10001011111010010011000010101010111011110000100001011100011010100010011012111211221212221212222112122111222112121122222121111112121121222211112211111111111111111111111", "positions_angstrom": [[9.943, 10.34, 10.291], [2.773, 7.508, 6.218], [5.548, 6.995, 7.022], [3.584, 1.217, 7.963], [2.301, 1.853, 10.078], [3.217, 6.475, 8.729], [0.067, 5.028, 10.691], [3.214, 2.806, 12.354], [3.807, 10.245, 10.262], [3.722, 9.581, 11.747], [8.463, 2.468, 9.279], [2.497, 7.604, 7.818], [1.914, 2.745, 11.354], [8.548, 8.969, 6.06], [0.393, 4.509, 6.797], [10.432, 3.122, 14.574], [6.854, 7.806, 7.534], [10.115, 5.268, 9.16], [3.692, 1.219, 9.556], [6.812, 7.151, 12.912], [9.142, 8.653, 8.631], [6.147, 5.694, 6.261], [2.276, 0.732, 5.831], [8.913, 0.657, 7.598], [1.423, 4.176, 10.824], [10.33, 0.14, 5.453], [0.697, 2.06, 12.149], [8.212, 4.478, 7.504], [0.412, 1.814, 13.737], [4.796, 1.503, 5.681], [9.322, 4.166, 11.324], [2.027, 4.667, 6.751], [2.955, 6.77, 10.302], [9.996, 0.55, 13.979], [4.963, 2.126, 9.968], [0.05, 9.358, 9.051], [5.467, 3.661, 9.749], [3.516, 0.179, 12.897], [7.88, 9.498, 12.07], [4.747, 1.785, 14.433], [6.69, 4.342, 6.962], [7.545, 0.778, 5.337], [4.416, 7.71, 6.066], [2.776, 3.269, 6.341], [8.492, 0.096, 11.054], [5.593, 3.934, 8.104], [2.401, 5.958, 5.783], [9.656, 5.201, 7.613], [9.346, 6.672, 7.002], [8.385, 1.638, 11.694], [8.824, 0.057, 6.066], [3.442, 1.689, 13.527], [1.666, 7.52, 10.975], [1.005, 8.368, 9.818], [1.202, 10.078, 6.158], [2.55, 5.073, 8.239], [4.798, 6.534, 8.383], [0.507, 6.447, 11.419], [4.531, 4.744, 10.402], [6.364, 1.635, 6.094], [6.831, 3.756, 10.706], [6.475, 1.238, 7.676], [8.276, 3.017, 10.804], [3.366, 1.736, 6.448], [7.773, 1.135, 8.66], [0.888, 9.844, 7.749], [6.629, 8.741, 12.873], [8.456, 7.984, 7.326], [6.737, 3.186, 5.849], [6.46, 9.546, 14.262], [7.396, 0.124, 9.834], [1.851, 8.677, 5.565], [4.551, 2.905, 20.166], [4.551, 1.988, 23.804], [9.297, 6.578, 16.974], [8.085, 3.074, 20.063], [1.03, 8.179, 20.1], [2.8, 0.84, 24.229], [4.563, 1.481, 18.711], [8.043, 9.569, 18.681], [2.798, 9.906, 22.701], [6.303, 9.904, 22.7], [2.468, 8.008, 15.581], [4.551, 3.241, 22.223], [9.97, 3.929, 17.068], [6.303, 8.531, 24.17], [9.801, 8.53, 24.181], [8.062, 8.493, 22.218], [2.81, 9.588, 20.492], [2.799, 6.092, 24.23], [6.389, 1.912, 20.342], [4.551, 0.517, 22.414], [9.798, 4.65, 22.706], [8.05, 5.769, 22.41], [6.302, 0.839, 24.228], [6.304, 0.36, 16.797], [8.085, 8.308, 20.172], [4.55, 7.239, 23.801], [2.859, 5.635, 19.011], [1.043, 8.493, 22.218], [8.053, 3.243, 22.221], [0.98, 1.595, 18.519], [6.198, 9.613, 20.523], [9.767, 1.878, 20.349], [1.05, 0.52, 22.412], [2.797, 4.652, 22.708], [4.549, 5.766, 22.415], [1.036, 2.951, 20.154], [6.222, 4.421, 20.531], [6.302, 3.281, 24.176], [8.071, 1.673, 18.498], [8.053, 0.52, 22.409], [0.989, 9.483, 18.569], [9.677, 7.132, 19.86], [1.05, 3.242, 22.225], [2.796, 8.532, 24.169], [6.3, 6.091, 24.228], [8.053, 1.987, 23.803], [6.3, 4.653, 22.705], [6.113, 5.445, 18.724], [4.552, 8.491, 22.218], [2.899, 6.198, 13.295], [1.388, 4.231, 18.564], [6.362, 0.454, 18.828], [4.471, 6.778, 18.469], [9.847, 9.634, 20.565], [9.922, 4.41, 20.454], [8.052, 7.239, 23.801], [6.278, 4.97, 16.554], [9.796, 3.279, 24.179], [9.722, 0.417, 18.819], [2.799, 0.401, 18.829], [1.047, 7.24, 23.802], [2.81, 4.394, 20.639], [9.797, 6.087, 24.23], [9.801, 9.901, 22.703], [9.8, 0.836, 24.23], [1.048, 5.767, 22.414], [4.559, 8.258, 19.973], [4.136, 3.243, 16.352], [4.45, 9.49, 18.386], [10.012, 5.409, 18.508], [2.8, 3.282, 24.18], [1.05, 1.986, 23.807], [2.433, 8.572, 11.956], [9.658, -0.079, 16.777], [6.503, 7.124, 19.825], [2.006, 1.691, 14.348], [8.038, 0.642, 15.282], [5.183, 4.605, 14.004], [4.931, 6.036, 12.166], [5.106, 8.753, 12.038], [1.553, 2.797, 16.546], [8.011, 4.67, 18.714], [2.72, 0.62, 16.81], [2.746, 1.842, 20.35], [4.459, 4.267, 18.672], [5.551, 3.682, 15.459], [0.292, 6.509, 14.64], [0.206, 8.393, 16.669], [7.223, 2.88, 15.207], [4.471, 10.097, 15.896], [2.352, 5.148, 15.97], [1.2, 6.808, 18.387], [8.9, 4.788, 15.45], [2.047, 6.436, 14.829], [2.802, 7.1, 20.392]]}, "notes_on_the_results": {"known_limit": "Where our DFT code holds a lanthanide's 4f shell in the core, it uses pslibrary's PAW files with an added f projector. That projector was set by agreement with VASP, so a repeat in VASP isn't wholly independent. "}, "run_times": ["melt and quench of 2 cells with the learned potential PET-MAD, 64 runs (167 atoms): 3,159 to 6,174 s each on 4 vCPUs (AMD EPYC).", "r²SCAN relaxation in our DFT code, 128 runs (167 atoms): 173 to 892 s each on 16 vCPUs (AMD EPYC, Intel Xeon).", "HSE06 single point in our DFT code, 4 runs (167 atoms): 528 to 905 s each on 16 vCPUs (AMD EPYC)."]}